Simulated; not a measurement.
{"formula": "Zr3WN6", "space_group": "Cmc2_1", "property": "Seebeck coefficient against doping and temperature", "of": {"carriers": "holes"}, "method": {"name": "Boltzmann equation at a constant relaxation time, on r²SCAN's bands with spin–orbit coupling", "program": "The DFT code and BoltzTraP2 26.3.1", "known_error": "In our only tests with gaps over 1 eV in r²SCAN, on three oxides and TiCoSb, whose gaps reach 2.2 eV, it fell short of all 14 measured coefficients, typically by a third."}, "notes": ["BoltzTraP2 interpolated the bands from 218 k-points that symmetry leaves distinct, and misses further points near the edges by about 2 meV.", "Each mass is that of one parabolic band with as many holes and the same conductivity or Seebeck coefficient.", "The values without an axis are for grains of all orientations side by side.", "While one sign of carrier conducts, the coefficient depends on how the relaxation time changes with energy, and not on its length. The second set of values has scattering in proportion to the density of states, which in doped crystals missed measurements by more, nearly always falling short, and sometimes had the wrong sign.", "Doping only moves the Fermi level in the static crystal's bands, which is crude at 10²¹ per cm³. Phonon drag and polarons are left out, and whether the crystal can be so doped or so heated isn't calculated.", "The remaining notes are on the crystal's structure and ground state.", "The gap in r²SCAN is typically 20 to 30% too narrow, by our tests."], "caution": "Some of these results are doubtful; see the notes after them.", "values": {"net_doping_per_cm3": [1e+18, 1e+19, 1e+20, 1e+21], "seebeck_coefficient_microvolt_per_K": {"300 K": [654, 456, 262, 87], "600 K": [734, 536, 338, 151], "900 K": [782, 584, 386, 194]}, "seebeck_coefficient_with_scattering_by_density_of_states_microvolt_per_K": {"300 K": [604, 406, 215, 67], "600 K": [690, 492, 295, 109], "900 K": [736, 537, 339, 147]}, "seebeck_coefficient_by_axis_microvolt_per_K": {"a": {"300 K": [609, 412, 217, 101], "600 K": [778, 580, 388, 240], "900 K": [860, 662, 466, 278]}, "b": {"300 K": [633, 435, 238, 86], "600 K": [760, 562, 368, 206], "900 K": [828, 629, 432, 244]}, "c": {"300 K": [664, 466, 270, 86], "600 K": [725, 526, 328, 131], "900 K": [760, 561, 363, 165]}}, "conductivity_over_relaxation_time_1e18_per_ohm_m_s": {"300 K": [0.014, 0.14, 1.4, 11], "600 K": [0.011, 0.11, 1.1, 9.4], "900 K": [0.0087, 0.087, 0.86, 7.8]}, "conductivity_over_relaxation_time_by_axis_1e18_per_ohm_m_s": {"a": {"300 K": [0.0053, 0.053, 0.48, 2.4], "600 K": [0.0038, 0.038, 0.38, 3.6], "900 K": [0.0042, 0.042, 0.42, 4.4]}, "b": {"300 K": [0.0033, 0.032, 0.31, 1.9], "600 K": [0.0025, 0.025, 0.24, 2.3], "900 K": [0.0024, 0.024, 0.24, 2.4]}, "c": {"300 K": [0.033, 0.33, 3.3, 29], "600 K": [0.026, 0.26, 2.6, 22], "900 K": [0.02, 0.2, 1.9, 17]}}, "fermi_level_below_the_valence_band_top_eV": {"300 K": [-0.14, -0.08, -0.01, 0.08], "600 K": [-0.33, -0.21, -0.09, 0.06], "900 K": [-0.54, -0.37, -0.19, 0.01]}, "conductivity_mass_in_electron_masses": {"300 K": [2.0, 2.0, 2.1, 2.5], "600 K": [2.6, 2.6, 2.6, 3.0], "900 K": [3.2, 3.2, 3.3, 3.6]}, "seebeck_mass_in_electron_masses": {"300 K": [3.5, 3.5, 3.5, 3.1], "600 K": [3.2, 3.2, 3.2, 3.1], "900 K": [3.1, 3.1, 3.1, 3.1]}, "highest_power_factor_over_relaxation_time_1e10_W_per_m_K2_s": {"300 K": 12, "600 K": 22, "900 K": 30}, "doping_at_that_power_factor_per_cm3": {"300 K": 3e+20, "600 K": 8e+20, "900 K": 1e+21}, "seebeck_coefficient_at_that_power_factor_microvolt_per_K": {"300 K": 164, "600 K": 171, "900 K": 194}, "gap_of_these_bands_eV": 1.97}, "structure": {"cell": {"a": 8.592, "b": 10.934, "c": 5.321}, "sites": [["Zr", "4a", 0, 0.0951, 0], ["Zr", "8b", 0.1953, 0.4041, 0.0538], ["W", "4a", 0, 0.299, 0.5816], ["N", "4a", 0, 0.2875, 0.2274], ["N", "4a", 0, 0.4568, 0.7186], ["N", "8b", 0.1616, 0.019, 0.2777], ["N", "8b", 0.1631, 0.2299, 0.7531]], "relaxed_in": "r²SCAN", "starting_structure": "a calculated one from the Alexandria database"}, "ground_state": {"method": "r²SCAN", "program": "dft", "energy_above_hull_meV_per_atom": 0, "magnetic_order": "none"}, "notes_on_the_results": {"notes": ["The bands have a gap of 1.97 eV, against a gap of 1.98 eV without spin–orbit coupling.", "Within 0.3 eV of their top, the valence bands have maxima at the zone-boundary point k = (0, 1, 0) (one valley), at the zone-boundary point k = (0, 1, 0) (one valley, 0.15 eV lower), at the zone-boundary point k = (0, 1, 0.5) (one valley, in one spin–orbit branch, 0.23 eV lower), at a point near k = (0, 1, 0.17) (2 valleys, 0.27 eV lower) and further off at other points. Here k is in the reciprocal axes of the conventional cell. Valleys with a barrier of under 15 meV between them count as one. Where the coupling parts the spins, a valley that is named for a point may lie beside it.", "The highest power factor is sought among the dopings of 10¹⁷ to 10²¹ per cm³ that give the coefficient the carriers' own sign, and leave the Fermi level within 0.5 eV of the gap. At 900 K it is still rising at one of those limits."]}, "run_times": {"this_property": ["r²SCAN+SOC single point with band energies, 2 runs (20 atoms, 48 k-points): 73 s (bands at 39 k-points) and 3.3 min (bands at 32 k-points) on 4 vCPUs.", "r²SCAN+SOC single point with band energies (20 atoms, 48 k-points, bands at 187 k-points): 6 s on one H100 GPU.", "BoltzTraP2, band interpolation and Boltzmann transport (20 atoms, 28 bands, 218 irreducible k-points): 8 s on 4 vCPUs (AMD EPYC).", "BoltzTraP2, band interpolation and search for valleys (20 atoms, 28 bands, 218 irreducible k-points): 4 s on 4 vCPUs (AMD EPYC).", "Together these used 19 vCPU-minutes and 6 s of an H100."]}}